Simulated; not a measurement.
{"formula": "CsCeTa2O7", "space_group": "P4/mmm", "property": "refractive index and optical absorption", "method": {"name": "r²SCAN+U by independent particles, moved to HSE06's gap, without excitons, local fields, phonons or spin–orbit coupling", "program": "dft", "known_error": "We have no test on magnets, and in our tests on 54 other crystals with direct gaps over 1.2 eV, it missed the refractive index measured below the gap by 3% on average."}, "notes": ["Spin–orbit coupling, which is left out, splits a partly filled f shell, and may change the gap and this spectrum markedly.", "The onsets share the error of HSE06's gap. We have no test on such magnets, and in our tests on 44 magnetic insulators of 3d metals HSE06 missed the measured gap by 0.7 eV on average.", "The remaining notes are on the crystal's structure and ground state.", "In our tests on UO₂, CeO₂ and CeF₃, the gap in r²SCAN+U was about 1 to 3 eV too narrow (against the measured gaps in Chen and Kaltsoyannis, J. Phys. Chem. C 126, 11426, 2022; Lukens et al., Chemical Science, 2023; and Itoh et al., Journal of Luminescence, 2009).", "r²SCAN+U can choose the wrong magnetic order, or give one to a crystal that really has none."], "caution": "Some of these results are doubtful; see the notes after them.", "values": {"refractive_index_at_long_wavelengths": 1.94, "electronic_permittivity": 3.77, "refractive_index_at_589_nm": 1.98, "refractive_index_at_589_nm_by_polarisation": {"across c": 1.96, "along c": 2.01}, "birefringence_at_long_wavelengths": 0.055, "birefringence_at_589_nm": 0.057, "abbe_number": 35, "onset_of_direct_absorption_at_1_per_μm_eV": 5.12, "onset_above_band_gap_eV": 2.31, "onset_of_direct_absorption_at_10_per_μm_eV": 6.05, "direct_absorption_at_589_nm_per_μm": 0, "efficiency_of_an_ideal_solar_cell_0.5_μm_thick_by_direct_absorption_percent": 2.7}, "structure": {"cell": {"a": 3.892, "c": 11.38}, "sites": [["Cs", "1a", 0, 0, 0], ["Ce", "1b", 0, 0, 0.5], ["Ta", "2h", 0.5, 0.5, 0.3028], ["O", "1d", 0.5, 0.5, 0.5], ["O", "2h", 0.5, 0.5, 0.1461], ["O", "4i", 0, 0.5, 0.34]], "relaxed_in": "r²SCAN+U (U = 1 eV on Ce)", "starting_structure": "a calculated one, made by putting other elements into a structure from the Materials Project or the Crystallography Open Database and relaxing it with the learned potential PET-OMat"}, "ground_state": {"method": "r²SCAN+U", "program": "dft", "energy_above_hull_meV_per_atom": 15, "magnetic_order": "antiferromagnetic"}, "notes_on_the_results": {"notes": ["Every transition is moved up by 1.54 eV, which makes the least direct gap 2.82 eV, as in HSE06. That is also its band gap, to within 0.02 eV.", "The transition across r²SCAN+U's least direct gap is weak: its Kane energy 2|p|²/m is 0.03 eV, as a mean over polarisations (0.00 across c and 0.09 along c). No transition at that point up to 3.0 eV higher has a mean Kane energy of 1 eV.", "Direct absorption that is under 1 per μm, but can still matter in a thick piece, begins at the least direct gap of 2.82 eV.", "Some polarisation reaches 1 per μm at 2.85 eV, but from 3.05 to 5.11 eV none does, and only at 5.16 eV do they all. By axis, it is first reached at 5.12 eV across c and 2.85 eV along c. In between, the strongest absorption falls back to 0.31 per μm, at 5.05 eV.", "Up to 10 eV, the mean ε₂, smoothed by 0.1 eV, has a peak of 6.7 at 8.6 eV.", "Sunlight (AM1.5G) offers 3.0 mA/cm² above the band gap of 2.81 eV, of which a film 500 nm thick on a mirror, with no reflection at its front, absorbs 1.2. With only the radiative loss of a perfect absorber with that gap, a film's efficiency would be 2.7%. That is as uncertain as the absorption near the edge.", "The shift exceeds the gap that it corrects, so the strength of the absorption near the edge is uncertain. Where that absorption is strong, the index is uncertain too, even at long wavelengths. In a magnet one shift for all transitions is crude, and those within an ion's own shell, which colour many such crystals, are missing. r²SCAN+U misplaces the f levels of Ce, so the transitions from or to them are unreliable.", "A weaker band lies below the main absorption, and the onset at 1 per μm may be either's."]}, "run_times": {"this_property": ["HSE06 single point with band energies, 2 runs (22 atoms, 18 k-points, bands at 4 k-points, spin-polarised): 4.5 to 4.8 min each on 16 vCPUs (Intel Xeon).", "PBEsol+U single point, 2 runs (22 atoms, 8 k-points, spin-polarised): 16 to 19 s each on 4 vCPUs (Intel Xeon).", "PBEsol+U search for the lowest filling of the orbitals (22 atoms, 8 k-points, spin-polarised, light settings): 23 s on 4 vCPUs (Intel Xeon).", "r²SCAN+U single point with independent-particle optics, 2 runs (22 atoms, 128 k-points, spin-polarised): 50 s (1 k-point for the optics, 74 empty bands) and 18 min (116 empty bands, k·p interpolation between the k-points) on 16 vCPUs (Intel Xeon).", "Together these used 7.7 vCPU-hours."]}}